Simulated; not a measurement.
{"formula": "Rb4MgU3O12", "space_group": "Im-3m", "property": "relaxed structure and formation energy", "method": {"name": "r²SCAN", "program": "dft", "known_error": "On compounds of Pa to Cm in our tests, with or without rVV10, it missed over 50 measured formation enthalpies by 0.07 to 0.08 eV per atom and 147 volumes by 2.2% on average. Its competing phases and elements may have used any of our builds. Put on one zero, their energies agreed within 0.13 meV per atom in nine of ten, but about one magnetic run in fifty ended in another state."}, "notes": ["A learned potential took the relaxation's first steps, and DFT finished it. No distortion of lower symmetry was looked for, except any that an order of spins or orbitals brings, so the crystal may be unstable against one.", "The values with spin–orbit coupling rest on a further run, with no atom moved. All the others leave it out. With Pa to Cm we haven't tested the coupling's effect on the formation energy against measurement, and it can differ much between functionals and between programs.", "The hull is built from a list of measured and predicted phases of these elements, in the same method. Most of those were relaxed by a learned potential and then loosely by DFT, which in a few left the potential's cell as it was.", "In our tests the cohesive energies of Th to Cm missed by up to 1 eV per atom.", "A label such as O1 counts that element's sites, in the structure's order.", "The formation energy is relative to bcc Rb, hcp Mg, α-U and O₂ molecules.", "Our list of phases has no other structure of this formula, so none was compared.", "Uranium has no stable isotope, so this crystal is radioactive.", "Where empty 5f levels set the gap, that in r²SCAN can be far narrower than a hybrid functional's, and we haven't tested it against measurement.", "With spin–orbit coupling a gap in r²SCAN is usually too narrow, so it needn't be nearer the real one than the gap without."], "caution": "Some of these results are doubtful; see the notes after them.", "values": {"formation_energy_eV_per_atom": -2.946, "energy_above_hull_meV_per_atom": 32, "cohesive_energy_eV_per_atom": 5.71, "band_gap_eV": 2.4, "density_g_per_cm3": 6.74, "volume_Å3_per_atom": 15.67, "magnetic_order": "none", "formation_energy_with_spin_orbit_eV_per_atom": -2.981, "band_gap_with_spin_orbit_eV": 1.8, "dimensions_of_bonding": 3, "is_polar": false, "nearest_neighbours_Å": {"U–O": 1.98, "Mg–O": 2.3, "Rb–O": 3.03}, "neighbours": {"Rb": "12 O at 3.03 Å [RbO₁₂ cuboctahedron]", "Mg": "6 O at 2.30 Å [MgO₆ octahedron]", "U": "6 O (2 at 1.98 and 4 at 2.14 Å) [UO₆ octahedron]", "O1": "2 U at 2.14 Å (180° apart) and 4 Rb at 3.03 Å", "O2": "1 U at 1.98 Å, 1 Mg at 2.30 Å and 4 Rb at 3.03 Å"}, "shortest_distances_of_other_pairs_Å": {"Rb–Mg": 3.71, "Rb–U": 3.71}, "lowest_mixture_of_other_formulas": [{"formula": "Rb2U2O7", "space_group": "Imma", "share_of_atoms": 0.55, "formation_energy_eV_per_atom": -3.064, "structure_is_by_analogy": true}, {"formula": "Rb2UO4", "space_group": "I4/mmm", "share_of_atoms": 0.35, "formation_energy_eV_per_atom": -2.842, "structure_is_from": "the Materials Project"}, {"formula": "MgO", "space_group": "Fm-3m", "share_of_atoms": 0.1, "formation_energy_eV_per_atom": -2.973, "structure_is_from": "the Materials Project"}], "energy_above_that_mixture_meV_per_atom": 32}, "structure": {"cell": {"a": 8.558}, "sites": [["Rb", "8c", 0.25, 0.25, 0.25], ["Mg", "2a", 0, 0, 0], ["U", "6b", 0, 0.5, 0.5], ["O", "12d", 0.25, 0, 0.5], ["O", "12e", 0.2684, 0, 0]], "relaxed_in": "r²SCAN", "before_relaxation": {"source": "a calculated one from the Alexandria database", "space_group": "Im-3m", "cell": {"a": 8.631}, "sites": [["Rb", "8c", 0.25, 0.25, 0.25], ["Mg", "2a", 0, 0, 0], ["U", "6b", 0, 0.5, 0.5], ["O", "12d", 0.25, 0, 0.5], ["O", "12e", 0.2686, 0, 0]]}}, "notes_on_the_results": {"notes": ["Through its 6 O, Mg shares corners with 6 U. Through its 6 O, U shares corners with 2 Mg and 4 U (U–O–U 180°). That count leaves out Rb.", "The Rb₂U₂O₇ in the mixture lies 12 meV per atom below a measured form, which is in space group P2_1/c (COD 1529012).", "No moments survive from a start with parallel spins.", "Whether the band gap is direct is left open, since the calculated cell is nearly 4 copies of a smaller one, whose bands it folds together."]}, "run_times": {"relaxation_and_ground_state": ["The learned potential PET-OMat, first guess at the structure, which DFT may not use (20 atoms): 11 s on 4 vCPUs (AMD EPYC).", "r²SCAN single point, 3 runs (20 atoms): from 10 s (3×3×3 k-mesh, spin-polarised) to 10 s (3×3×3 k-mesh) on 4 vCPUs (Intel Xeon), summing to 30 s.", "r²SCAN relaxation (20 atoms, 3×3×3 k-mesh, 5 steps): 24 s on 4 vCPUs (Intel Xeon).", "r²SCAN single point with band energies, 2 runs (20 atoms, 3×3×3 k-mesh): 11 s (bands at 20 k-points) and 13 s (bands at 9 k-points) on 4 vCPUs (Intel Xeon).", "r²SCAN+SOC single point with band energies, 2 runs (20 atoms, 3×3×3 k-mesh): 8 s (bands at 8 k-points) and 12 s (with a search for the band edges over many further k-points) on 16 vCPUs.", "Together these used 11 vCPU-minutes."]}}